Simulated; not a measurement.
{"formula": "Co4Ir", "space_group": "I4/m", "property": "plasma frequency and Fermi velocity", "method": {"name": "r²SCAN", "program": "The DFT code and BoltzTraP2 26.3.1", "known_error": "In our tests on 28 metals, its plasma frequencies missed the measured ones by 13% in the median and were mostly too high, most of all in the magnets Fe and FeSn, at 1.7 and 2.6 times the measured."}, "notes": ["BoltzTraP2 interpolated the bands from 1272 irreducible k-points. The sums over the Fermi surface are at 300 K, without spin–orbit coupling. The plasma frequency is Drude's, unscreened. All electrons are taken to have one mean free path λ, which isn't calculated. Correlations that make electrons heavier are left out.", "These are the figures of the magnetic order that is given, and can change much with that order.", "The remaining notes are on the crystal's structure and ground state.", "r²SCAN puts the magnetic metals Cr, Fe and Co too low in energy beside many of their compounds, so one that has been made can seem unstable, most of all where that element is among its competing phases.", "The magnetic orders were compared without spin–orbit coupling, which is strong on Ir, and can change which is lowest.", "r²SCAN can give a metal moments that are too large, or that the real one lacks, and can choose the wrong order."], "values": {"plasma_frequency_eV": 6.03, "rms_fermi_velocity_1e5_m_per_s": 4.85, "resistivity_times_mean_free_path_1e-16_ohm_m2": 7.52, "lowest_plasma_frequency_eV": 5.93, "highest_plasma_frequency_eV": 6.22, "resistivity_times_mean_free_path_along_best_axis_1e-16_ohm_m2": 6.68, "resistivity_times_mean_free_path_along_worst_axis_1e-16_ohm_m2": 8.02, "spin_polarisation_of_current_percent": 21}, "structure": {"cell": {"a": 5.714, "c": 3.61}, "sites": [["Co", "8h", 0.1956, 0.4016, 0], ["Ir", "2a", 0, 0, 0]], "relaxed_in": "r²SCAN", "starting_structure": "a calculated one from the Alexandria database"}, "ground_state": {"method": "r²SCAN", "program": "dft", "energy_above_hull_meV_per_atom": 23, "magnetic_order": "ferromagnetic"}, "notes_on_the_results": {"notes": ["The plasma frequency is 5.93 eV in the ab plane and 6.22 along c, with a root mean square of 6.03.", "The resistivity times λ is 8.02 × 10⁻¹⁶ Ω m² in the ab plane and 6.68 along c, with a harmonic mean of 7.52.", "The mean plasma frequency is 4.69 eV for the majority spin and 3.79 eV for the minority spin, which add in squares. In these sums the two spins have 0.14 and 0.56 states per eV and atom, with root-mean-square velocities of 8.42 and 3.41 × 10⁵ m/s. With one relaxation time, the current's spin polarisation is 21%, in favour of the majority spin."]}, "run_times": {"this_property": ["r²SCAN single point with band energies, 6 runs (5 atoms, 1,440 k-points, spin-polarised): from 8 s (bands at 168 k-points) to 19 s (bands at 636 k-points) on 16 vCPUs (AMD EPYC), summing to 82 s.", "BoltzTraP2, band interpolation and Boltzmann transport, 3 runs (5 atoms): from 20 s (11 bands, 168 irreducible k-points) to 32 s (12 bands, 1,272 irreducible k-points) on 4 vCPUs (AMD EPYC), summing to 75 s.", "Together these used 27 vCPU-minutes."]}}